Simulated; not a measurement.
{"material": "amorphous B₀.₆Al₀.₄O₁.₅ on GaN", "family": "amorphous insulators on GaN and silicon carbide", "design": {"channel": "GaN", "host": "B", "guest": "Al", "share": 0.4, "nitrogen": 0}, "what": "one periodic stack of amorphous B₀.₆Al₀.₄O₁.₅ and GaN(0001), with two interfaces", "formula": "Al22Ga120B32H18N120O90", "method": "Quenched from the melt with the learned potential PET-MAD, and partly relaxed in r²SCAN with the channel's inner planes held. The barriers use this stack's line-up, HSE06 edges for the channel, and dielectric-dependent PBE0 edges for the vibrating glass. The channel is two mirrored halves, whose backs are capped with hydrogen and face each other across a gap.", "check_against_measurements": {"summary": "Barriers for holes were compared with 18 photoemission values from three groups, mostly of simple oxides on GaN. A change of insulator within one group's values was 0.63 eV off, against 1.03 eV for predicting no change, but among the metal oxides alone it was hardly better than predicting no change. Barriers for electrons failed the same check (1.6 eV off, no better than no change), and oxynitrides, the interface's own dipole and the other properties are unchecked.", "properties": {"barrier for holes": {"bar": "missed, with an error in a change of 0.63 eV, where 0.5 was allowed and predicting no change gives 1.03", "least_change_taken_as_resolved": "0.65 eV"}}, "failed": {"barrier for electrons": "an error in a change of 1.63 eV, against a bar of 0.50 and 1.60 for predicting no change"}}, "known_limit": "Against 12 measured cases on GaN and SiC, ten of this method's conduction edges were within about 0.8 eV, as often high as low. MgO's was about 3 eV too low, and that of an oxide of Al and Ti 1.5 eV too high. So a change in the barrier for electrons between insulators was no better than predicting none.", "caveats": ["By our own rule, a cell is partly crystallised if its cations' strongest Bragg peak is over half a perfect crystal's. Glassy ones have 0.15 to 0.4 of it, and some lie between.", "The hybrid's gaps of these glasses can miss those of real films by about 2 eV either way. Silica's is 9.9 eV against a measured 8.9 (Afanas'ev and Stesmans, 2000), and MgO's barriers on GaN are 2.3 eV for holes and 0.1 for electrons, against a measured 1.2 and 2.8 (Supardan and colleagues, 2019)."], "quench_ps": 14.1, "partly_crystallised": false, "strongest_bragg_peak_of_the_cations": 0.146, "barriers_ev": {"electrons": 4.191, "holes": 1.475}, "r2scan_gap_at_one_k_point_ev": 1.543, "largest_force_left_ev_angstrom": 0.178, "structure_from_learned_potential": {"lattice_angstrom": [[9.567, 5.524, 0.0], [-9.567, 5.524, 0.0], [0.0, 0.0, 47.575]], "sites_fractional": [["Ga", 0.0034, 0.5013, 0.5886], ["Ga", 0.163, 0.8303, 0.5897], ["Ga", 0.9794, 0.9832, 0.5896], ["Ga", 0.1644, 0.3352, 0.5907], ["Ga", 0.3398, 0.6798, 0.5867], ["Ga", 0.3359, 0.1713, 0.5847], ["Ga", 0.5002, 0.5054, 0.5935], ["Ga", 0.6741, 0.8261, 0.5933], ["Ga", 0.5164, 0.0032, 0.5899], ["Ga", 0.6745, 0.3352, 0.5886], ["Ga", 0.8261, 0.6566, 0.5917], ["Ga", 0.837, 0.1711, 0.5875], ["N", 0.1702, 0.6709, 0.5756], ["N", 0.3376, 1.0, 0.5797], ["N", 0.1608, 0.1598, 0.5783], ["N", 0.3319, 0.5029, 0.5777], ["N", 0.5096, 0.8379, 0.5753], ["N", 0.5047, 0.3361, 0.5767], ["N", 0.6666, 0.6603, 0.5761], ["N", 0.8278, 0.002, 0.5749], ["N", 0.6707, 0.1706, 0.5748], ["N", 0.8381, 0.4998, 0.5752], ["N", 0.9969, 0.8266, 0.5766], ["N", 0.0032, 0.3375, 0.5749], ["Ga", 0.1669, 0.6666, 0.5346], ["Ga", 0.3342, 0.9986, 0.5354], ["Ga", 0.1639, 0.1655, 0.5354], ["Ga", 0.3338, 0.5, 0.536], ["Ga", 0.503, 0.8344, 0.535], ["Ga", 0.5028, 0.3363, 0.5351], ["Ga", 0.6667, 0.6662, 0.5359], ["Ga", 0.8313, 0.9994, 0.5348], ["Ga", 0.6675, 0.1675, 0.5345], ["Ga", 0.8341, 0.5008, 0.5349], ["Ga", 0.9984, 0.8314, 0.5355], ["Ga", 0.0003, 0.3341, 0.5346], ["N", 0.0, 0.5, 0.5217], ["N", 0.1667, 0.8333, 0.5217], ["N", 0.0, 0.0, 0.5217], ["N", 0.1667, 0.3333, 0.5217], ["N", 0.3333, 0.6667, 0.5217], ["N", 0.3333, 0.1667, 0.5217], ["N", 0.5, 0.5, 0.5217], ["N", 0.6667, 0.8333, 0.5217], ["N", 0.5, 0.0, 0.5217], ["N", 0.6667, 0.3333, 0.5217], ["N", 0.8333, 0.6667, 0.5217], ["N", 0.8333, 0.1667, 0.5217], ["Ga", 0.0, 0.5, 0.4806], ["Ga", 0.1667, 0.8333, 0.4806], ["Ga", 0.0, 0.0, 0.4806], ["Ga", 0.1667, 0.3333, 0.4806], ["Ga", 0.3333, 0.6667, 0.4806], ["Ga", 0.3333, 0.1667, 0.4806], ["Ga", 0.5, 0.5, 0.4806], ["Ga", 0.6667, 0.8333, 0.4806], ["Ga", 0.5, 0.0, 0.4806], ["Ga", 0.6667, 0.3333, 0.4806], ["Ga", 0.8333, 0.6667, 0.4806], ["Ga", 0.8333, 0.1667, 0.4806], ["N", 0.1667, 0.6667, 0.4671], ["N", 0.3333, 1.0, 0.4671], ["N", 0.1667, 0.1667, 0.4671], ["N", 0.3333, 0.5, 0.4671], ["N", 0.5, 0.8333, 0.4671], ["N", 0.5, 0.3333, 0.4671], ["N", 0.6667, 0.6667, 0.4671], ["N", 0.8333, 1.0, 0.4671], ["N", 0.6667, 0.1667, 0.4671], ["N", 0.8333, 0.5, 0.4671], ["N", 0.0, 0.8333, 0.4671], ["N", 1.0, 0.3333, 0.4671], ["Ga", 0.1667, 0.6667, 0.426], ["Ga", 0.3333, 1.0, 0.426], ["Ga", 0.1667, 0.1667, 0.426], ["Ga", 0.3333, 0.5, 0.426], ["Ga", 0.5, 0.8333, 0.426], ["Ga", 0.5, 0.3333, 0.426], ["Ga", 0.6667, 0.6667, 0.426], ["Ga", 0.8333, 1.0, 0.426], ["Ga", 0.6667, 0.1667, 0.426], ["Ga", 0.8333, 0.5, 0.426], ["Ga", 0.0, 0.8333, 0.426], ["Ga", 1.0, 0.3333, 0.426], ["N", 0.0, 0.5, 0.4125], ["N", 0.1667, 0.8333, 0.4125], ["N", 0.0, 0.0, 0.4125], ["N", 0.1667, 0.3333, 0.4125], ["N", 0.3333, 0.6667, 0.4125], ["N", 0.3333, 0.1667, 0.4125], ["N", 0.5, 0.5, 0.4125], ["N", 0.6667, 0.8333, 0.4125], ["N", 0.5, 0.0, 0.4125], ["N", 0.6667, 0.3333, 0.4125], ["N", 0.8333, 0.6667, 0.4125], ["N", 0.8333, 0.1667, 0.4125], ["Ga", 0.0, 0.5, 0.3714], ["Ga", 0.1667, 0.8333, 0.3714], ["Ga", 0.0, 0.0, 0.3714], ["Ga", 0.1667, 0.3333, 0.3714], ["Ga", 0.3333, 0.6667, 0.3714], ["Ga", 0.3333, 0.1667, 0.3714], ["Ga", 0.5, 0.5, 0.3714], ["Ga", 0.6667, 0.8333, 0.3714], ["Ga", 0.5, 0.0, 0.3714], ["Ga", 0.6667, 0.3333, 0.3714], ["Ga", 0.8333, 0.6667, 0.3714], ["Ga", 0.8333, 0.1667, 0.3714], ["N", 0.1667, 0.6667, 0.3579], ["N", 0.3333, 1.0, 0.3579], ["N", 0.1667, 0.1667, 0.3579], ["N", 0.3333, 0.5, 0.3579], ["N", 0.5, 0.8333, 0.3579], ["N", 0.5, 0.3333, 0.3579], ["N", 0.6667, 0.6667, 0.3579], ["N", 0.8333, 1.0, 0.3579], ["N", 0.6667, 0.1667, 0.3579], ["N", 0.8333, 0.5, 0.3579], ["N", 0.0, 0.8333, 0.3579], ["N", 1.0, 0.3333, 0.3579], ["H", 0.3333, 1.0, 0.3365], ["H", 0.1667, 0.1667, 0.3365], ["H", 0.3333, 0.5, 0.3365], ["H", 0.5, 0.8333, 0.3365], ["H", 0.6667, 0.6667, 0.3365], ["H", 0.6667, 0.1667, 0.3365], ["H", 0.8333, 0.5, 0.3365], ["H", 0.0, 0.8333, 0.3365], ["H", 1.0, 0.3333, 0.3365], ["Ga", 0.0029, 0.5019, 0.0008], ["Ga", 0.1667, 0.8322, 0.0006], ["Ga", 0.9992, 0.9995, 0.0002], ["Ga", 0.1632, 0.3316, 0.9994], ["Ga", 0.3317, 0.6703, 0.0019], ["Ga", 0.3392, 0.1796, 0.9987], ["Ga", 0.5058, 0.5013, 0.0011], ["Ga", 0.6661, 0.8334, 0.0041], ["Ga", 0.5005, 0.9995, 0.9999], ["Ga", 0.6736, 0.3295, 0.9983], ["Ga", 0.8344, 0.6677, 0.9969], ["Ga", 0.8344, 0.1636, 0.0024], ["N", 0.1664, 0.6673, 0.0154], ["N", 0.3343, 0.0063, 0.0118], ["N", 0.1669, 0.1662, 0.0128], ["N", 0.3344, 0.5004, 0.0121], ["N", 0.5003, 0.834, 0.0148], ["N", 0.5104, 0.3367, 0.0133], ["N", 0.6696, 0.6674, 0.0136], ["N", 0.8344, 0.9983, 0.0159], ["N", 0.6673, 0.1645, 0.0141], ["N", 0.8323, 0.5015, 0.0124], ["N", 0.9994, 0.8323, 0.0124], ["N", 0.9986, 0.332, 0.0142], ["Ga", 0.1661, 0.6666, 0.0554], ["Ga", 0.3336, 0.0014, 0.0537], ["Ga", 0.1667, 0.1664, 0.0541], ["Ga", 0.3331, 0.4997, 0.0541], ["Ga", 0.4999, 0.8339, 0.0554], ["Ga", 0.502, 0.3332, 0.0543], ["Ga", 0.6679, 0.6662, 0.0548], ["Ga", 0.8342, 0.0004, 0.0559], ["Ga", 0.6666, 0.1668, 0.0547], ["Ga", 0.8326, 0.5002, 0.0537], ["Ga", 0.9993, 0.8326, 0.0539], ["Ga", 0.9999, 0.3334, 0.0548], ["N", 0.0, 0.5, 0.068], ["N", 0.1667, 0.8333, 0.068], ["N", 0.0, 0.0, 0.068], ["N", 0.1667, 0.3333, 0.068], ["N", 0.3333, 0.6667, 0.068], ["N", 0.3333, 0.1667, 0.068], ["N", 0.5, 0.5, 0.068], ["N", 0.6667, 0.8333, 0.068], ["N", 0.5, 0.0, 0.068], ["N", 0.6667, 0.3333, 0.068], ["N", 0.8333, 0.6667, 0.068], ["N", 0.8333, 0.1667, 0.068], ["Ga", 0.0, 0.5, 0.1092], ["Ga", 0.1667, 0.8333, 0.1092], ["Ga", 0.0, 0.0, 0.1092], ["Ga", 0.1667, 0.3333, 0.1092], ["Ga", 0.3333, 0.6667, 0.1092], ["Ga", 0.3333, 0.1667, 0.1092], ["Ga", 0.5, 0.5, 0.1092], ["Ga", 0.6667, 0.8333, 0.1092], ["Ga", 0.5, 0.0, 0.1092], ["Ga", 0.6667, 0.3333, 0.1092], ["Ga", 0.8333, 0.6667, 0.1092], ["Ga", 0.8333, 0.1667, 0.1092], ["N", 0.1667, 0.6667, 0.1226], ["N", 0.3333, 1.0, 0.1226], ["N", 0.1667, 0.1667, 0.1226], ["N", 0.3333, 0.5, 0.1226], ["N", 0.5, 0.8333, 0.1226], ["N", 0.5, 0.3333, 0.1226], ["N", 0.6667, 0.6667, 0.1226], ["N", 0.8333, 1.0, 0.1226], ["N", 0.6667, 0.1667, 0.1226], ["N", 0.8333, 0.5, 0.1226], ["N", 0.0, 0.8333, 0.1226], ["N", 1.0, 0.3333, 0.1226], ["Ga", 0.1667, 0.6667, 0.1638], ["Ga", 0.3333, 1.0, 0.1638], ["Ga", 0.1667, 0.1667, 0.1638], ["Ga", 0.3333, 0.5, 0.1638], ["Ga", 0.5, 0.8333, 0.1638], ["Ga", 0.5, 0.3333, 0.1638], ["Ga", 0.6667, 0.6667, 0.1638], ["Ga", 0.8333, 1.0, 0.1638], ["Ga", 0.6667, 0.1667, 0.1638], ["Ga", 0.8333, 0.5, 0.1638], ["Ga", 0.0, 0.8333, 0.1638], ["Ga", 1.0, 0.3333, 0.1638], ["N", 0.0, 0.5, 0.1772], ["N", 0.1667, 0.8333, 0.1772], ["N", 0.0, 0.0, 0.1772], ["N", 0.1667, 0.3333, 0.1772], ["N", 0.3333, 0.6667, 0.1772], ["N", 0.3333, 0.1667, 0.1772], ["N", 0.5, 0.5, 0.1772], ["N", 0.6667, 0.8333, 0.1772], ["N", 0.5, 0.0, 0.1772], ["N", 0.6667, 0.3333, 0.1772], ["N", 0.8333, 0.6667, 0.1772], ["N", 0.8333, 0.1667, 0.1772], ["Ga", 0.0, 0.5, 0.2184], ["Ga", 0.1667, 0.8333, 0.2184], ["Ga", 0.0, 0.0, 0.2184], ["Ga", 0.1667, 0.3333, 0.2184], ["Ga", 0.3333, 0.6667, 0.2184], ["Ga", 0.3333, 0.1667, 0.2184], ["Ga", 0.5, 0.5, 0.2184], ["Ga", 0.6667, 0.8333, 0.2184], ["Ga", 0.5, 0.0, 0.2184], ["Ga", 0.6667, 0.3333, 0.2184], ["Ga", 0.8333, 0.6667, 0.2184], ["Ga", 0.8333, 0.1667, 0.2184], ["N", 0.1667, 0.6667, 0.2318], ["N", 0.3333, 1.0, 0.2318], ["N", 0.1667, 0.1667, 0.2318], ["N", 0.3333, 0.5, 0.2318], ["N", 0.5, 0.8333, 0.2318], ["N", 0.5, 0.3333, 0.2318], ["N", 0.6667, 0.6667, 0.2318], ["N", 0.8333, 1.0, 0.2318], ["N", 0.6667, 0.1667, 0.2318], ["N", 0.8333, 0.5, 0.2318], ["N", 0.0, 0.8333, 0.2318], ["N", 1.0, 0.3333, 0.2318], ["H", 0.3333, 1.0, 0.2533], ["H", 0.1667, 0.1667, 0.2533], ["H", 0.3333, 0.5, 0.2533], ["H", 0.5, 0.8333, 0.2533], ["H", 0.6667, 0.6667, 0.2533], ["H", 0.6667, 0.1667, 0.2533], ["H", 0.8333, 0.5, 0.2533], ["H", 0.0, 0.8333, 0.2533], ["H", 1.0, 0.3333, 0.2533], ["Al", 0.6827, 0.1308, 0.9419], ["O", 0.9836, 0.8716, 0.669], ["O", 0.7396, 0.7141, 0.9115], ["O", 0.2941, 0.789, 0.9231], ["O", 0.3427, 0.5467, 0.6465], ["B", 0.2485, 0.7669, 0.9519], ["O", 0.7646, 0.5689, 0.6264], ["O", 0.0632, 0.6684, 0.6692], ["O", 0.2332, 0.0908, 0.8497], ["O", 0.4395, 0.1521, 0.7374], ["B", 0.0985, 0.8416, 0.8794], ["Al", 0.7728, 0.6182, 0.7912], ["Al", 0.4506, 0.5267, 0.7114], ["O", 0.8718, 0.2792, 0.7786], ["O", 0.3993, 0.934, 0.7277], ["O", 0.4302, 0.4029, 0.6267], ["O", 0.5385, 0.2787, 0.7851], ["O", 0.188, 0.1454, 0.7367], ["B", 0.8536, 0.5849, 0.7464], ["O", 0.8956, 0.5735, 0.7211], ["B", 0.8174, 0.9776, 0.9614], ["O", 0.7588, 0.9721, 0.8574], ["O", 0.2383, 0.945, 0.8844], ["O", 0.6564, 0.2976, 0.8437], ["O", 0.5887, 0.0241, 0.6261], ["O", 0.7042, 0.3237, 0.628], ["O", 0.0342, 0.4165, 0.7032], ["B", 0.9485, 0.2424, 0.9095], ["O", 0.1168, 0.3035, 0.6274], ["O", 0.4783, 0.8133, 0.6839], ["Al", 0.0253, 0.5716, 0.7015], ["B", 0.547, 0.3554, 0.8064], ["O", 0.7435, 0.9696, 0.7781], ["O", 0.0076, 0.5119, 0.9634], ["B", 0.2366, 0.678, 0.903], ["O", 0.4086, 0.1842, 0.6784], ["B", 0.0214, 0.9213, 0.6969], ["O", 0.534, 0.6742, 0.8743], ["O", 0.8714, 0.5293, 0.9157], ["O", 0.9404, 0.9826, 0.9629], ["O", 0.7589, 0.1837, 0.8641], ["Al", 0.8663, 0.9263, 0.6542], ["O", 0.5047, 0.7167, 0.9233], ["O", 0.9452, 0.0229, 0.8261], ["O", 0.3263, 0.6567, 0.8882], ["B", 0.9285, 0.2717, 0.6998], ["Al", 0.7221, 0.1143, 0.7816], ["B", 0.306, 0.0583, 0.8685], ["Al", 0.1441, 0.8599, 0.6654], ["O", 0.5636, 0.0922, 0.672], ["O", 0.9137, 0.4946, 0.867], ["O", 0.1166, 0.7865, 0.6285], ["B", 0.4589, 0.6816, 0.8946], ["O", 0.9038, 0.1329, 0.8917], ["Al", 0.8695, 0.4152, 0.9423], ["O", 0.068, 0.7842, 0.853], ["O", 0.0885, 0.3217, 0.9139], ["B", 0.9615, 0.5407, 0.8922], ["O", 0.0448, 0.2169, 0.7704], ["O", 0.0981, 0.598, 0.9007], ["B", 0.2872, 0.177, 0.8272], ["O", 0.7086, 0.2973, 0.96], ["Al", 0.6951, 0.6854, 0.8743], ["O", 0.1649, 0.894, 0.7582], ["B", 0.4934, 0.0601, 0.7404], ["B", 0.5995, 0.7908, 0.6835], ["O", 0.0832, 0.8295, 0.8043], ["B", 0.6978, 0.1877, 0.84], ["B", 0.2733, 0.2925, 0.7405], ["O", 0.8529, 0.2702, 0.923], ["O", 0.746, 0.7574, 0.7865], ["O", 0.5202, 0.0021, 0.9618], ["O", 0.0951, 0.4491, 0.7604], ["Al", 0.4757, 0.9125, 0.6532], ["O", 0.5494, 0.6956, 0.6215], ["B", 0.7218, 0.4493, 0.6411], ["Al", 0.9962, 0.0906, 0.7383], ["O", 0.8636, 0.1921, 0.6267], ["O", 0.7235, 0.5067, 0.7589], ["O", 0.6063, 0.0912, 0.7546], ["B", 0.8048, 0.8911, 0.7783], ["B", 0.0622, 0.6498, 0.64], ["O", 0.1538, 0.9329, 0.7011], ["Al", 0.7762, 0.4953, 0.8477], ["O", 0.219, 0.1811, 0.8055], ["O", 0.2555, 0.3763, 0.7211], ["B", 0.0657, 0.8074, 0.7754], ["O", 0.7033, 0.8865, 0.667], ["Al", 0.8782, 0.6928, 0.9236], ["O", 0.3738, 0.7586, 0.6295], ["Al", 0.253, 0.0205, 0.7331], ["B", 0.4363, 0.0854, 0.6718], ["B", 0.8456, 0.9322, 0.8441], ["O", 0.6145, 0.0049, 0.9156], ["O", 0.3352, 0.727, 0.9651], ["O", 0.687, 0.4337, 0.6683], ["O", 0.3826, 0.6257, 0.7291], ["B", 0.9919, 0.2039, 0.6373], ["O", 0.6774, 0.5241, 0.8705], ["B", 0.5167, 0.2429, 0.8505], ["Al", 0.527, 0.3612, 0.6842], ["O", 0.02, 0.5305, 0.627], ["Al", 0.3723, 0.7706, 0.7162], ["O", 0.1182, 0.3119, 0.9626], ["O", 0.3326, 0.9507, 0.6616], ["O", 0.0121, 0.799, 0.9013], ["O", 0.418, 0.4323, 0.6758], ["Al", 0.0413, 0.0968, 0.7963], ["O", 0.9505, 0.9643, 0.7694], ["O", 0.8042, 0.6686, 0.9585], ["O", 0.8009, 0.0945, 0.9642], ["O", 0.6375, 0.4878, 0.8133], ["O", 0.8484, 0.8742, 0.6185], ["O", 0.1907, 0.662, 0.7166], ["O", 0.887, 0.6243, 0.8214], ["Al", 0.53, 0.3427, 0.7513], ["O", 0.9468, 0.9509, 0.7134], ["O", 0.5938, 0.6836, 0.6968], ["O", 0.3143, 0.4021, 0.9314], ["B", 0.0111, 0.748, 0.8269], ["O", 0.5164, 0.518, 0.9603], ["O", 0.9328, 0.1812, 0.7182], ["O", 0.6877, 0.846, 0.9627], ["O", 0.6668, 0.1201, 0.8163], ["Al", 0.4878, 0.8665, 0.935], ["Al", 0.7235, 0.187, 0.6496], ["O", 0.8362, 0.2471, 0.6788], ["O", 0.4505, 0.1462, 0.8704], ["O", 0.8225, 0.8037, 0.8508], ["Al", 0.1897, 0.4956, 0.7294], ["B", 0.4269, 0.669, 0.6335], ["O", 0.4411, 0.274, 0.8304], ["B", 0.1719, 0.3433, 0.9366], ["O", 0.9385, 0.6864, 0.7674], ["O", 0.1668, 0.8119, 0.9622], ["B", 0.0017, 0.32, 0.7696], ["B", 0.3959, 0.3889, 0.9512], ["O", 0.3626, 0.2672, 0.9638], ["O", 0.5389, 0.4246, 0.7181], ["B", 0.8021, 0.0913, 0.8715], ["Al", 0.6385, 0.6859, 0.9417], ["O", 0.3762, 0.3495, 0.7592], ["B", 0.3945, 0.4556, 0.649], ["O", 0.9821, 0.1047, 0.6548]]}, "structure_after_r2scan": {"lattice_angstrom": [[9.567, 5.524, 0.0], [-9.567, 5.524, 0.0], [0.0, 0.0, 47.575]], "sites_fractional": [["Ga", 0.0019, 0.501, 0.589], ["Ga", 0.16, 0.829, 0.5904], ["Ga", 0.9768, 0.9813, 0.5899], ["Ga", 0.1618, 0.3328, 0.5912], ["Ga", 0.3388, 0.6793, 0.5869], ["Ga", 0.3345, 0.1721, 0.5859], ["Ga", 0.4975, 0.5046, 0.594], ["Ga", 0.6719, 0.8237, 0.5933], ["Ga", 0.5142, 0.0024, 0.5903], ["Ga", 0.6722, 0.3341, 0.5889], ["Ga", 0.8228, 0.654, 0.5917], ["Ga", 0.8351, 0.1703, 0.5877], ["N", 0.1689, 0.6709, 0.5759], ["N", 0.3351, 0.9994, 0.5801], ["N", 0.1587, 0.1582, 0.5784], ["N", 0.329, 0.5014, 0.5777], ["N", 0.5085, 0.8377, 0.5755], ["N", 0.5034, 0.3357, 0.5768], ["N", 0.6649, 0.6594, 0.576], ["N", 0.8268, 0.0016, 0.5749], ["N", 0.6688, 0.1696, 0.575], ["N", 0.8365, 0.4983, 0.5753], ["N", 0.9943, 0.8249, 0.5768], ["N", 0.0015, 0.3371, 0.5751], ["Ga", 0.1666, 0.6667, 0.5349], ["Ga", 0.3339, 0.9988, 0.5358], ["Ga", 0.1637, 0.1653, 0.5357], ["Ga", 0.3333, 0.4998, 0.5362], ["Ga", 0.503, 0.8345, 0.5352], ["Ga", 0.5025, 0.3361, 0.5354], ["Ga", 0.6665, 0.666, 0.5359], ["Ga", 0.8312, 0.9994, 0.5349], ["Ga", 0.6673, 0.1674, 0.5347], ["Ga", 0.8339, 0.5006, 0.5351], ["Ga", 0.9981, 0.8313, 0.5357], ["Ga", 0.0002, 0.3341, 0.5349], ["N", 0.0, 0.5, 0.5217], ["N", 0.1667, 0.8333, 0.5217], ["N", 0.0, 0.0, 0.5217], ["N", 0.1667, 0.3333, 0.5217], ["N", 0.3333, 0.6667, 0.5217], ["N", 0.3333, 0.1667, 0.5217], ["N", 0.5, 0.5, 0.5217], ["N", 0.6667, 0.8333, 0.5217], ["N", 0.5, 0.0, 0.5217], ["N", 0.6667, 0.3333, 0.5217], ["N", 0.8333, 0.6667, 0.5217], ["N", 0.8333, 0.1667, 0.5217], ["Ga", 0.0, 0.5, 0.4806], ["Ga", 0.1667, 0.8333, 0.4806], ["Ga", 0.0, 0.0, 0.4806], ["Ga", 0.1667, 0.3333, 0.4806], ["Ga", 0.3333, 0.6667, 0.4806], ["Ga", 0.3333, 0.1667, 0.4806], ["Ga", 0.5, 0.5, 0.4806], ["Ga", 0.6667, 0.8333, 0.4806], ["Ga", 0.5, 0.0, 0.4806], ["Ga", 0.6667, 0.3333, 0.4806], ["Ga", 0.8333, 0.6667, 0.4806], ["Ga", 0.8333, 0.1667, 0.4806], ["N", 0.1667, 0.6667, 0.4671], ["N", 0.3333, 1.0, 0.4671], ["N", 0.1667, 0.1667, 0.4671], ["N", 0.3333, 0.5, 0.4671], ["N", 0.5, 0.8333, 0.4671], ["N", 0.5, 0.3333, 0.4671], ["N", 0.6667, 0.6667, 0.4671], ["N", 0.8333, 1.0, 0.4671], ["N", 0.6667, 0.1667, 0.4671], ["N", 0.8333, 0.5, 0.4671], ["N", 0.0, 0.8333, 0.4671], ["N", 1.0, 0.3333, 0.4671], ["Ga", 0.1667, 0.6667, 0.426], ["Ga", 0.3333, 1.0, 0.426], ["Ga", 0.1667, 0.1667, 0.426], ["Ga", 0.3333, 0.5, 0.426], ["Ga", 0.5, 0.8333, 0.426], ["Ga", 0.5, 0.3333, 0.426], ["Ga", 0.6667, 0.6667, 0.426], ["Ga", 0.8333, 1.0, 0.426], ["Ga", 0.6667, 0.1667, 0.426], ["Ga", 0.8333, 0.5, 0.426], ["Ga", 0.0, 0.8333, 0.426], ["Ga", 1.0, 0.3333, 0.426], ["N", 0.0, 0.5, 0.4125], ["N", 0.1667, 0.8333, 0.4125], ["N", 0.0, 0.0, 0.4125], ["N", 0.1667, 0.3333, 0.4125], ["N", 0.3333, 0.6667, 0.4125], ["N", 0.3333, 0.1667, 0.4125], ["N", 0.5, 0.5, 0.4125], ["N", 0.6667, 0.8333, 0.4125], ["N", 0.5, 0.0, 0.4125], ["N", 0.6667, 0.3333, 0.4125], ["N", 0.8333, 0.6667, 0.4125], ["N", 0.8333, 0.1667, 0.4125], ["Ga", 0.0, 0.5, 0.3714], ["Ga", 0.1667, 0.8333, 0.3714], ["Ga", 0.0, 0.0, 0.3714], ["Ga", 0.1667, 0.3333, 0.3714], ["Ga", 0.3333, 0.6667, 0.3714], ["Ga", 0.3333, 0.1667, 0.3714], ["Ga", 0.5, 0.5, 0.3714], ["Ga", 0.6667, 0.8333, 0.3714], ["Ga", 0.5, 0.0, 0.3714], ["Ga", 0.6667, 0.3333, 0.3714], ["Ga", 0.8333, 0.6667, 0.3714], ["Ga", 0.8333, 0.1667, 0.3714], ["N", 0.1667, 0.6667, 0.3579], ["N", 0.3333, 1.0, 0.3579], ["N", 0.1667, 0.1667, 0.3579], ["N", 0.3333, 0.5, 0.3579], ["N", 0.5, 0.8333, 0.3579], ["N", 0.5, 0.3333, 0.3579], ["N", 0.6667, 0.6667, 0.3579], ["N", 0.8333, 1.0, 0.3579], ["N", 0.6667, 0.1667, 0.3579], ["N", 0.8333, 0.5, 0.3579], ["N", 0.0, 0.8333, 0.3579], ["N", 1.0, 0.3333, 0.3579], ["H", 0.3333, 1.0, 0.3365], ["H", 0.1667, 0.1667, 0.3365], ["H", 0.3333, 0.5, 0.3365], ["H", 0.5, 0.8333, 0.3365], ["H", 0.6667, 0.6667, 0.3365], ["H", 0.6667, 0.1667, 0.3365], ["H", 0.8333, 0.5, 0.3365], ["H", 0.0, 0.8333, 0.3365], ["H", 1.0, 0.3333, 0.3365], ["Ga", 0.0018, 0.502, 0.0007], ["Ga", 0.1662, 0.8323, 0.0004], ["Ga", 0.9982, 0.9992, 0.9999], ["Ga", 0.1622, 0.3315, 0.9991], ["Ga", 0.3305, 0.6701, 0.0017], ["Ga", 0.3382, 0.1796, 0.9984], ["Ga", 0.5047, 0.5013, 0.0007], ["Ga", 0.6649, 0.8331, 0.0037], ["Ga", 0.5001, 0.9998, 0.9996], ["Ga", 0.6727, 0.3297, 0.9985], ["Ga", 0.8334, 0.6676, 0.9967], ["Ga", 0.8338, 0.1635, 0.0024], ["N", 0.1657, 0.6675, 0.0153], ["N", 0.3342, 0.0068, 0.0116], ["N", 0.166, 0.1661, 0.0127], ["N", 0.3337, 0.5004, 0.012], ["N", 0.4997, 0.8341, 0.0146], ["N", 0.5093, 0.337, 0.0132], ["N", 0.6686, 0.6675, 0.0134], ["N", 0.8333, 0.9978, 0.0157], ["N", 0.667, 0.1646, 0.014], ["N", 0.8314, 0.5018, 0.0125], ["N", 0.9987, 0.8323, 0.0122], ["N", 0.9981, 0.3322, 0.0141], ["Ga", 0.166, 0.6666, 0.0553], ["Ga", 0.3335, 0.0015, 0.0536], ["Ga", 0.1665, 0.1664, 0.054], ["Ga", 0.3329, 0.4997, 0.054], ["Ga", 0.4998, 0.834, 0.0552], ["Ga", 0.5019, 0.3334, 0.0543], ["Ga", 0.6678, 0.6663, 0.0546], ["Ga", 0.834, 0.0002, 0.0558], ["Ga", 0.6665, 0.1668, 0.0547], ["Ga", 0.8325, 0.5004, 0.0537], ["Ga", 0.9992, 0.8326, 0.0538], ["Ga", 0.9999, 0.3335, 0.0547], ["N", 0.0, 0.5, 0.068], ["N", 0.1667, 0.8333, 0.068], ["N", 0.0, 0.0, 0.068], ["N", 0.1667, 0.3333, 0.068], ["N", 0.3333, 0.6667, 0.068], ["N", 0.3333, 0.1667, 0.068], ["N", 0.5, 0.5, 0.068], ["N", 0.6667, 0.8333, 0.068], ["N", 0.5, 0.0, 0.068], ["N", 0.6667, 0.3333, 0.068], ["N", 0.8333, 0.6667, 0.068], ["N", 0.8333, 0.1667, 0.068], ["Ga", 0.0, 0.5, 0.1092], ["Ga", 0.1667, 0.8333, 0.1092], ["Ga", 0.0, 0.0, 0.1092], ["Ga", 0.1667, 0.3333, 0.1092], ["Ga", 0.3333, 0.6667, 0.1092], ["Ga", 0.3333, 0.1667, 0.1092], ["Ga", 0.5, 0.5, 0.1092], ["Ga", 0.6667, 0.8333, 0.1092], ["Ga", 0.5, 0.0, 0.1092], ["Ga", 0.6667, 0.3333, 0.1092], ["Ga", 0.8333, 0.6667, 0.1092], ["Ga", 0.8333, 0.1667, 0.1092], ["N", 0.1667, 0.6667, 0.1226], ["N", 0.3333, 1.0, 0.1226], ["N", 0.1667, 0.1667, 0.1226], ["N", 0.3333, 0.5, 0.1226], ["N", 0.5, 0.8333, 0.1226], ["N", 0.5, 0.3333, 0.1226], ["N", 0.6667, 0.6667, 0.1226], ["N", 0.8333, 1.0, 0.1226], ["N", 0.6667, 0.1667, 0.1226], ["N", 0.8333, 0.5, 0.1226], ["N", 0.0, 0.8333, 0.1226], ["N", 1.0, 0.3333, 0.1226], ["Ga", 0.1667, 0.6667, 0.1638], ["Ga", 0.3333, 1.0, 0.1638], ["Ga", 0.1667, 0.1667, 0.1638], ["Ga", 0.3333, 0.5, 0.1638], ["Ga", 0.5, 0.8333, 0.1638], ["Ga", 0.5, 0.3333, 0.1638], ["Ga", 0.6667, 0.6667, 0.1638], ["Ga", 0.8333, 1.0, 0.1638], ["Ga", 0.6667, 0.1667, 0.1638], ["Ga", 0.8333, 0.5, 0.1638], ["Ga", 0.0, 0.8333, 0.1638], ["Ga", 1.0, 0.3333, 0.1638], ["N", 0.0, 0.5, 0.1772], ["N", 0.1667, 0.8333, 0.1772], ["N", 0.0, 0.0, 0.1772], ["N", 0.1667, 0.3333, 0.1772], ["N", 0.3333, 0.6667, 0.1772], ["N", 0.3333, 0.1667, 0.1772], ["N", 0.5, 0.5, 0.1772], ["N", 0.6667, 0.8333, 0.1772], ["N", 0.5, 0.0, 0.1772], ["N", 0.6667, 0.3333, 0.1772], ["N", 0.8333, 0.6667, 0.1772], ["N", 0.8333, 0.1667, 0.1772], ["Ga", 0.0, 0.5, 0.2184], ["Ga", 0.1667, 0.8333, 0.2184], ["Ga", 0.0, 0.0, 0.2184], ["Ga", 0.1667, 0.3333, 0.2184], ["Ga", 0.3333, 0.6667, 0.2184], ["Ga", 0.3333, 0.1667, 0.2184], ["Ga", 0.5, 0.5, 0.2184], ["Ga", 0.6667, 0.8333, 0.2184], ["Ga", 0.5, 0.0, 0.2184], ["Ga", 0.6667, 0.3333, 0.2184], ["Ga", 0.8333, 0.6667, 0.2184], ["Ga", 0.8333, 0.1667, 0.2184], ["N", 0.1667, 0.6667, 0.2318], ["N", 0.3333, 1.0, 0.2318], ["N", 0.1667, 0.1667, 0.2318], ["N", 0.3333, 0.5, 0.2318], ["N", 0.5, 0.8333, 0.2318], ["N", 0.5, 0.3333, 0.2318], ["N", 0.6667, 0.6667, 0.2318], ["N", 0.8333, 1.0, 0.2318], ["N", 0.6667, 0.1667, 0.2318], ["N", 0.8333, 0.5, 0.2318], ["N", 0.0, 0.8333, 0.2318], ["N", 1.0, 0.3333, 0.2318], ["H", 0.3333, 1.0, 0.2533], ["H", 0.1667, 0.1667, 0.2533], ["H", 0.3333, 0.5, 0.2533], ["H", 0.5, 0.8333, 0.2533], ["H", 0.6667, 0.6667, 0.2533], ["H", 0.6667, 0.1667, 0.2533], ["H", 0.8333, 0.5, 0.2533], ["H", 0.0, 0.8333, 0.2533], ["H", 1.0, 0.3333, 0.2533], ["Al", 0.6833, 0.1329, 0.9421], ["O", 0.9721, 0.8686, 0.6701], ["O", 0.7304, 0.7028, 0.9106], ["O", 0.3007, 0.7986, 0.9232], ["O", 0.3342, 0.5407, 0.6461], ["B", 0.2515, 0.7709, 0.9519], ["O", 0.7512, 0.5615, 0.6258], ["O", 0.0497, 0.663, 0.67], ["O", 0.2196, 0.086, 0.8519], ["O", 0.4165, 0.1402, 0.7383], ["B", 0.0841, 0.832, 0.879], ["Al", 0.7444, 0.6085, 0.7919], ["Al", 0.4363, 0.518, 0.712], ["O", 0.8567, 0.2784, 0.7795], ["O", 0.3888, 0.9242, 0.7294], ["O", 0.4161, 0.3926, 0.6263], ["O", 0.5192, 0.272, 0.7862], ["O", 0.1681, 0.1392, 0.7378], ["B", 0.8364, 0.5781, 0.7474], ["O", 0.8827, 0.5688, 0.7222], ["B", 0.8151, 0.9769, 0.961], ["O", 0.7422, 0.9538, 0.8629], ["O", 0.2296, 0.9208, 0.8805], ["O", 0.6461, 0.2862, 0.8413], ["O", 0.5803, 0.0198, 0.6268], ["O", 0.694, 0.3186, 0.6284], ["O", 0.019, 0.4105, 0.7041], ["B", 0.9457, 0.2466, 0.9095], ["O", 0.1081, 0.2944, 0.6275], ["O", 0.4657, 0.8054, 0.6847], ["Al", 0.0123, 0.5666, 0.7027], ["B", 0.5201, 0.3546, 0.8058], ["O", 0.7332, 0.9674, 0.7736], ["O", 0.004, 0.5129, 0.9634], ["B", 0.2401, 0.6907, 0.9025], ["O", 0.3963, 0.178, 0.6778], ["B", 0.0068, 0.9162, 0.6983], ["O", 0.5129, 0.6378, 0.8755], ["O", 0.8729, 0.5331, 0.9155], ["O", 0.9371, 0.9807, 0.9628], ["O", 0.7476, 0.1722, 0.8633], ["Al", 0.8544, 0.9213, 0.6548], ["O", 0.5021, 0.7166, 0.9226], ["O", 0.9136, 0.0142, 0.8272], ["O", 0.3254, 0.6642, 0.8874], ["B", 0.9143, 0.2655, 0.7007], ["Al", 0.7097, 0.1097, 0.7804], ["B", 0.2962, 0.0413, 0.8666], ["Al", 0.132, 0.8548, 0.6671], ["O", 0.5516, 0.0859, 0.6725], ["O", 0.9154, 0.4778, 0.8684], ["O", 0.1063, 0.7843, 0.6294], ["B", 0.4505, 0.6717, 0.8945], ["O", 0.8998, 0.1366, 0.892], ["Al", 0.8651, 0.4182, 0.9424], ["O", 0.0285, 0.7594, 0.8546], ["O", 0.0865, 0.3278, 0.9137], ["B", 0.964, 0.5404, 0.8927], ["O", 0.0233, 0.2076, 0.7723], ["O", 0.1011, 0.617, 0.9006], ["B", 0.2705, 0.1749, 0.8297], ["O", 0.7058, 0.2983, 0.9602], ["Al", 0.6796, 0.6634, 0.8735], ["O", 0.1463, 0.8865, 0.7605], ["B", 0.4768, 0.0531, 0.7412], ["B", 0.5857, 0.7816, 0.6841], ["O", 0.0517, 0.82, 0.8062], ["B", 0.6855, 0.1717, 0.8389], ["B", 0.2565, 0.286, 0.7409], ["O", 0.8506, 0.2742, 0.9232], ["O", 0.7267, 0.753, 0.7861], ["O", 0.5204, 0.0022, 0.9615], ["O", 0.0835, 0.4414, 0.761], ["Al", 0.4671, 0.9069, 0.6541], ["O", 0.5401, 0.6856, 0.6205], ["B", 0.7096, 0.4438, 0.6413], ["Al", 0.9764, 0.083, 0.7401], ["O", 0.8555, 0.1899, 0.6268], ["O", 0.7055, 0.4975, 0.7595], ["O", 0.5963, 0.0981, 0.7541], ["B", 0.7907, 0.8858, 0.7776], ["B", 0.0521, 0.6475, 0.6407], ["O", 0.1394, 0.9276, 0.7028], ["Al", 0.7767, 0.4749, 0.85], ["O", 0.1984, 0.1786, 0.8086], ["O", 0.2416, 0.3697, 0.721], ["B", 0.0414, 0.8015, 0.7769], ["O", 0.6881, 0.8756, 0.6669], ["Al", 0.8755, 0.6951, 0.9234], ["O", 0.3706, 0.7551, 0.6295], ["Al", 0.2306, 0.0141, 0.7355], ["B", 0.4241, 0.078, 0.6724], ["B", 0.8196, 0.9172, 0.8453], ["O", 0.6196, 0.0081, 0.9156], ["O", 0.3338, 0.7255, 0.9647], ["O", 0.674, 0.4301, 0.6684], ["O", 0.3703, 0.6181, 0.7299], ["B", 0.9819, 0.1988, 0.6379], ["O", 0.6742, 0.5071, 0.8707], ["B", 0.5051, 0.2285, 0.848], ["Al", 0.5141, 0.3541, 0.6845], ["O", 0.0128, 0.5294, 0.6273], ["Al", 0.3614, 0.7635, 0.7174], ["O", 0.1176, 0.3129, 0.9624], ["O", 0.3206, 0.9426, 0.6626], ["O", 0.0102, 0.8114, 0.9025], ["O", 0.4051, 0.4245, 0.6757], ["Al", 0.021, 0.0898, 0.7986], ["O", 0.9394, 0.9571, 0.7713], ["O", 0.8019, 0.669, 0.9582], ["O", 0.8003, 0.0949, 0.9642], ["O", 0.5936, 0.4888, 0.8112], ["O", 0.8429, 0.8733, 0.6188], ["O", 0.1794, 0.6558, 0.7169], ["O", 0.8603, 0.6008, 0.8215], ["Al", 0.5128, 0.3333, 0.7521], ["O", 0.9301, 0.9428, 0.7149], ["O", 0.5799, 0.6738, 0.6972], ["O", 0.3118, 0.4002, 0.9309], ["B", 0.9802, 0.7304, 0.8277], ["O", 0.5127, 0.5175, 0.9601], ["O", 0.9175, 0.1754, 0.7194], ["O", 0.6844, 0.8453, 0.9621], ["O", 0.6537, 0.1008, 0.8157], ["Al", 0.4908, 0.8689, 0.9343], ["Al", 0.7132, 0.1814, 0.6499], ["O", 0.8241, 0.2397, 0.6791], ["O", 0.4417, 0.1212, 0.8661], ["O", 0.7935, 0.7845, 0.8486], ["Al", 0.1767, 0.4894, 0.7299], ["B", 0.4206, 0.6629, 0.6334], ["O", 0.425, 0.2674, 0.8312], ["B", 0.1701, 0.345, 0.9362], ["O", 0.9168, 0.6809, 0.7683], ["O", 0.1687, 0.8145, 0.9621], ["B", 0.9867, 0.315, 0.7709], ["B", 0.3931, 0.3875, 0.9509], ["O", 0.3614, 0.2663, 0.9635], ["O", 0.523, 0.4141, 0.7185], ["B", 0.7895, 0.0825, 0.8734], ["Al", 0.6337, 0.6837, 0.9409], ["O", 0.3595, 0.3421, 0.7596], ["B", 0.3814, 0.4458, 0.6488], ["O", 0.9683, 0.0998, 0.6558]]}, "definitions": "The barrier for holes is the channel's valence edge less the insulator's, and that for electrons is the insulator's conduction edge less the channel's. By our own rule, the glass's valence edge passes over one filled level for every 20 anions, which in oxides usually puts it 0.2 to 0.7 eV under the highest, and with nitrogen can put it further. Its conduction edge passes over up to as many empty levels that are spread over fewer than ten atoms.", "run_times": ["r²SCAN and HSE06 on the channel's crystal (4 atoms): 11 s on 16 vCPUs (Intel Xeon).", "melt, quench and vibrations of the glass with PET-MAD, 6 runs (125 atoms): 2,730 to 4,845 s each on 4 vCPUs (AMD EPYC).", "r²SCAN relaxation of the glass in the DFT code, 6 runs (125 atoms): 120 to 436 s each on 16 vCPUs (AMD EPYC, Intel Xeon).", "levels of the glass in the DFT code, once with HSE06 and twice with dielectric-dependent PBE0, 6 runs (125 atoms): 251 to 324 s each on 16 vCPUs (AMD EPYC, Intel Xeon).", "melt and quench of the insulator on the channel with PET-MAD, 10 runs (312 atoms): 1,306 to 6,150 s each on 16 vCPUs (AMD EPYC, Intel Xeon).", "r²SCAN relaxation of the stack in the DFT code, 10 runs (402 atoms): 336 to 803 s each on 16 vCPUs (AMD EPYC, Intel Xeon)."]}